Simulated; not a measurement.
{"formula": "La2Ni3Al5", "space_group": "Ibam", "property": "orbital make-up of the electronic states", "method": {"name": "r²SCAN, with Löwdin's projections of the states", "program": "our DFT code", "known_error": "In our tests on 61 crystals, our DFT code and VASP agreed within 0.05 eV on a centre and 1 point on a share nine times in ten, but another choice of orbitals often changes a share by 10 to 60% of itself, and typically moves a centre by 0.1 eV, or by 0.3 for an early metal's d and 0.7 for a metal's p."}, "notes": ["Our DFT code projects the states on free atoms' orbitals, made orthogonal by Löwdin's method, and our own script averages over energy, so counts and shares are approximate.", "A shell's centre is the mean energy of the middle 80% of its filled states, over all its element's atoms, and its marks are the means around their 10% and 90% points. Its count includes its share of the bonds, so a formally empty shell has one too.", "Energies are from the Fermi level, and states are counted down to −12 eV, or −17 for La 5d and Al 3p. A shell may have gaps between its marks, so its centre is a mean and needn't be a level. Weight in a distant band can pull a mark far out, and the centre too.", "Densities of states are of both spins, and are converged to about 5%, except beside narrow peaks and in dips. Those at the Fermi level are averaged over about 0.1 eV, so beside a steep edge they take in its tail.", "The rest of the states lies in shells that aren't named, such as most elements' outer s, or in no orbital, as between the atoms. Most metals' empty p shells aren't projected on, so their neighbours' counts and shares take in part of that weight.", "The d shell of La is wide enough to take in part of the neighbours' states, so its weight in the filled states and at the Fermi level can be too high.", "The f shell of La is empty in the free atom, so its count is mixed in from other states, and its weight in the filled states and at the Fermi level depends much on the projection."], "caution": "The crystal's structure or ground state is in some doubt; see the notes after the results.", "structure": {"cell": {"a": 10.368, "b": 12.479, "c": 5.61}, "sites": [["La", "8j", 0.221, 0.3586, 0], ["Ni", "4a", 0, 0, 0.25], ["Ni", "8j", 0.1007, 0.6396, 0], ["Al", "4b", 0.5, 0, 0.25], ["Al", "8g", 0, 0.2158, 0.25], ["Al", "8j", 0.1591, 0.0888, 0]], "relaxed_in": "r²SCAN", "starting_structure": "a calculated one from the Alexandria database"}, "values": {"filled_shells": {"La 5d": {"electrons_per_atom": 2.4, "centre_eV": -2.32, "lower_mark_eV": -5.7, "upper_mark_eV": -0.4}, "La 4f": {"electrons_per_atom": 0.2, "centre_eV": -1.58, "lower_mark_eV": -3.8, "upper_mark_eV": -0.3}, "Ni 3d": {"electrons_per_atom": 8.9, "centre_eV": -1.93, "lower_mark_eV": -2.8, "upper_mark_eV": -1.1}, "Al 3p": {"electrons_per_atom": 2.2, "centre_eV": -2.85, "lower_mark_eV": -7.9, "upper_mark_eV": -0.6}}, "states_at_the_fermi_level_per_eV_per_atom": 0.38, "mean_states_per_eV_per_atom_in_ranges_from_the_fermi_level": {"−1.5 to 0 eV": 0.78, "−0.3 to 0 eV": 0.48, "0 to 0.3 eV": 0.47, "0 to 1.5 eV": 0.41}, "shares_at_the_fermi_level_percent": {"Al 3p": 34, "Ni 3d": 29, "La 5d": 24, "La 4f": 3, "the rest": 10}, "states_at_the_fermi_level_per_eV_per_atom_of_its_element": {"La 5d": 0.46, "La 4f": 0.059, "Ni 3d": 0.37, "Al 3p": 0.26}}, "ground_state": {"method": "r²SCAN", "program": "our DFT code", "energy_above_hull_meV_per_atom": 102, "magnetic_order": "ferromagnetic", "kind_of_order_is_decided_in_this_method": false}, "notes_on_the_results": {"notes": ["Within 1.5 eV of the Fermi level the density of states, per eV and atom and averaged over about 0.1 eV, is highest (1.75) at the lower end of that range. Within 1.5 eV of the Fermi level it is lowest (0.28) at +1.45 eV.", "The remaining notes are on the crystal's structure and ground state.", "The magnetic order is undecided, since the lowest states are too close to rank with confidence. DFT often gives a metal weak moments that the real one lacks, so this one's may not be real."]}, "run_times": {"this_property": ["Our DFT code, r²SCAN single point with density of states (20 atoms, 7×7×7 k-mesh, 13×13×13 k-mesh for the density of states, spin-polarised): 9.4 min on 16 vCPUs (Intel Xeon)."]}}